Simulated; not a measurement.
{"material": "amorphous Al₄₄Zr₃₄Hf₂₂ oxide", "family": "amorphous high-κ oxides", "design": {"base": "Al", "second": "Hf", "second_percent": 22, "third": "Zr", "third_percent": 34, "fourth": null, "fourth_percent": 0, "nitrogen": 0}, "nominal_atomic_percent": {"Al": 15.83, "Hf": 7.91, "O": 64.03, "Zr": 12.23}, "method": "One cell of this glass, which learned potentials quenched from the melt and DFT then relaxed. One cell's values scatter about the glass's. Springs kept the hot anions from pairing. So fast a quench leaves more disorder than a real glass has, and the composition may really crystallise or unmix. VASP then calculated the cells in r²SCAN+rVV10 at one k-point, without spin. A cell counts as relaxed if no force is over 0.15 eV/Å. A learned potential proposes how the ions follow a strain or a field, and directions in which it slides are pinned. That can leave one cell's modulus a fifth too high. The moduli are Voigt's averages, an upper bound. Neighbours are counted within 1.32 times the cation's usual distance to its three nearest anions, and their means are over the cations. The mean bond length averages each kind of bond's median. The formation energy is from the elements' crystals and molecules, whose runs had their own cutoff and k-meshes, with no correction. The electrons' responses are plain r²SCAN's. The spectrum is of independent electrons on a finer mesh, with the empty bands raised by HSE06's shift. Tauc's line is fitted where α is 30,000 to 200,000 per cm, and no gap is given where it ends well below the cells' lowest transitions. The index is at 633 nm, from ε∞ in a finite field, with that spectrum's dispersion.", "check_against_measurements": {"summary": "Against measurements on dense films and bulk glasses of oxides and oxynitrides, this method's mean error, and its root-mean-square error in a change, were: density 1% low and 5% (45 cases); Young's modulus 18% low and 21% (29 cases); index 1% high and 3% (34 cases); dielectric constant κ 3% low and 37% (76 cases); Tauc gap 13% low and 23% (31 cases, and 1 with no value). Over amorphous materials of all sorts, they were 1% high and 2% for 50 bond lengths, and 1% high and 13% for 53 coordination numbers. No formation energy or thermal conductivity was compared.", "properties": {"density": {"bar": "met", "least_change_taken_as_resolved": "12%"}, "Young's modulus": {"bar": "missed, with an error in a change of 21% (23% among films), against a bar of 11% and 64% for predicting no change", "least_change_taken_as_resolved": "26%"}, "refractive index": {"bar": "missed, with an error in a change of 4.1% among films, against a bar of 3.5% and 19% for predicting no change", "least_change_taken_as_resolved": "7%"}, "dielectric constant κ": {"bar": "missed, with an error in a change of 37% (45% among films), against a bar of 15% and 90% for predicting no change", "least_change_taken_as_resolved": "57%"}, "Tauc gap": {"bar": "missed, with an error in a change of 23%, against a bar of 9% and 39% for predicting no change", "least_change_taken_as_resolved": "26%"}, "mean bond length": {"bar": "missed, with an error in a change of 2.7% among films, against a bar of 2% and 22% for predicting no change", "least_change_taken_as_resolved": "4%"}, "mean coordination number": {"bar": "missed, with an error in a change of 13% (15% among films), against a bar of 10% and 69% for predicting no change", "least_change_taken_as_resolved": "17%"}}}, "known_limit": "In the comparison with measurements, five of nine films with much La or Zr had a calculated κ of 1.6 to 1.8 times the measured one, though two of LaLuO₃ had a third too little. So a rise in κ that comes from adding either may not be real.", "atoms_in_the_cell": {"Al": 16, "Hf": 8, "O": 64, "Zr": 12}, "density_g_per_cm3": 5.596, "youngs_modulus_gpa": 148.093, "mean_coordination": 5.722, "mean_bond_length_angstrom": 2.012, "formation_energy_ev_per_atom": -3.505, "bulk_modulus_gpa": 137.245, "shear_modulus_gpa": 56.089, "failures": [], "structure_from_the_learned_potential": {"cubic_cell_side_angstrom": 10.586, "positions_angstrom": {"Al": [[0.375, 7.688, 8.139], [5.044, 1.865, 9.732], [2.183, 9.738, 1.09], [4.604, 5.99, 3.317], [2.691, 5.192, 1.199], [5.629, 5.247, 7.937], [1.422, 5.659, 9.388], [9.056, 3.397, 4.14], [5.94, 2.572, 7.126], [5.797, 5.059, 0.571], [8.539, 8.79, 6.6], [2.089, 7.756, 3.483], [3.992, 3.759, 5.769], [8.494, 3.642, 8.758], [6.337, 7.373, 5.792], [0.875, 1.848, 2.522]], "Hf": [[10.23, 8.076, 0.874], [8.853, 5.693, 6.222], [9.014, 1.181, 6.446], [7.864, 6.779, 3.027], [4.294, 7.568, 9.412], [6.377, 1.36, 4.267], [2.862, 7.776, 6.531], [5.287, 10.185, 6.671]], "O": [[9.073, 10.127, 7.877], [6.778, 8.807, 6.948], [8.107, 7.498, 5.201], [5.514, 0.814, 0.51], [0.182, 3.479, 3.362], [7.532, 0.544, 2.264], [0.923, 4.702, 0.337], [9.281, 9.944, 5.48], [5.643, 3.3, 0.075], [6.894, 3.682, 8.107], [1.875, 5.863, 2.634], [0.26, 5.07, 5.801], [9.622, 6.294, 1.719], [1.881, 0.92, 1.253], [10.525, 2.351, 0.982], [0.595, 9.71, 10.502], [9.552, 4.831, 8.034], [9.528, 7.451, 7.211], [3.747, 10.125, 2.189], [0.94, 1.186, 8.987], [7.079, 5.591, 1.638], [8.641, 5.198, 4.181], [9.069, 8.497, 2.627], [2.827, 3.368, 1.254], [1.317, 8.504, 2.065], [4.452, 5.346, 1.692], [1.543, 3.952, 8.666], [9.364, 2.171, 8.267], [3.795, 4.927, 4.471], [0.443, 1.503, 6.103], [8.394, 3.747, 10.503], [3.08, 0.576, 6.852], [4.738, 8.346, 5.54], [3.787, 7.539, 3.081], [2.256, 3.402, 5.824], [6.399, 8.492, 2.142], [5.617, 5.867, 9.615], [6.77, 9.934, 4.376], [1.379, 9.042, 7.58], [6.909, 1.111, 6.403], [2.501, 1.869, 3.507], [0.181, 0.504, 3.406], [7.92, 0.993, 10.313], [5.445, 2.828, 5.396], [4.009, 9.089, 7.906], [5.328, 1.222, 8.162], [2.265, 9.227, 4.717], [2.904, 6.174, 10.283], [4.58, 3.903, 7.413], [8.723, 9.111, 10.568], [3.084, 9.148, 10.239], [6.81, 5.917, 6.755], [8.442, 1.652, 4.425], [4.571, 0.327, 4.776], [5.553, 2.307, 2.686], [1.907, 6.816, 5.002], [6.041, 6.634, 4.095], [4.341, 6.629, 7.539], [5.85, 8.615, 9.915], [0.209, 7.035, 9.773], [1.713, 6.564, 7.803], [8.333, 3.242, 2.485], [3.336, 1.607, 9.917], [9.05, 3.374, 5.972]], "Zr": [[8.942, 10.269, 3.537], [0.459, 3.432, 7.024], [1.637, 4.825, 4.363], [3.839, 1.607, 1.799], [4.981, 9.121, 3.513], [1.558, 2.659, 10.322], [6.849, 9.691, 0.572], [9.675, 4.342, 1.335], [9.665, 0.293, 9.593], [2.467, 10.432, 8.679], [7.188, 2.263, 1.14], [2.097, 0.609, 5.084]]}}, "structure_relaxed_by_dft": {"cubic_cell_side_angstrom": 10.569, "positions_angstrom": {"Al": [[0.38, 7.689, 8.118], [5.033, 1.858, 9.717], [2.184, 9.722, 1.084], [4.608, 5.964, 3.313], [2.669, 5.187, 1.194], [5.621, 5.234, 7.925], [1.42, 5.659, 9.366], [9.039, 3.387, 4.14], [5.931, 2.568, 7.122], [5.775, 5.053, 0.573], [8.524, 8.769, 6.588], [2.08, 7.717, 3.465], [3.983, 3.753, 5.771], [8.478, 3.643, 8.755], [6.315, 7.35, 5.795], [0.87, 1.838, 2.511]], "Hf": [[10.217, 8.067, 0.866], [8.842, 5.679, 6.21], [9.0, 1.179, 6.441], [7.848, 6.781, 3.026], [4.29, 7.555, 9.379], [6.372, 1.369, 4.262], [2.859, 7.769, 6.503], [5.28, 10.172, 6.656]], "O": [[9.056, 10.104, 7.864], [6.765, 8.784, 6.939], [8.089, 7.492, 5.183], [5.503, 0.805, 0.509], [0.18, 3.462, 3.344], [7.53, 0.542, 2.257], [0.915, 4.702, 0.335], [9.26, 9.928, 5.475], [5.622, 3.294, 0.078], [6.88, 3.677, 8.104], [1.85, 5.866, 2.628], [0.261, 5.047, 5.786], [9.581, 6.292, 1.687], [1.875, 0.921, 1.244], [10.496, 2.335, 0.97], [0.615, 9.704, 10.466], [9.542, 4.822, 8.023], [9.523, 7.431, 7.185], [3.734, 10.109, 2.182], [0.94, 1.203, 8.951], [7.043, 5.581, 1.653], [8.641, 5.188, 4.167], [9.073, 8.478, 2.626], [2.805, 3.367, 1.261], [1.322, 8.487, 2.052], [4.427, 5.336, 1.688], [1.549, 3.959, 8.65], [9.34, 2.17, 8.262], [3.787, 4.906, 4.461], [0.44, 1.501, 6.091], [8.38, 3.752, 10.498], [3.083, 0.563, 6.835], [4.737, 8.343, 5.524], [3.785, 7.511, 3.091], [2.256, 3.388, 5.822], [6.4, 8.474, 2.163], [5.601, 5.858, 9.598], [6.755, 9.934, 4.365], [1.376, 9.037, 7.549], [6.896, 1.111, 6.393], [2.49, 1.881, 3.498], [0.194, 0.49, 3.404], [7.893, 1.0, 10.285], [5.44, 2.832, 5.393], [4.004, 9.072, 7.893], [5.32, 1.211, 8.151], [2.277, 9.202, 4.7], [2.899, 6.171, 10.266], [4.562, 3.885, 7.419], [8.723, 9.124, 10.567], [3.089, 9.127, 10.219], [6.811, 5.891, 6.746], [8.444, 1.642, 4.423], [4.56, 0.339, 4.76], [5.544, 2.297, 2.679], [1.9, 6.793, 4.994], [6.032, 6.602, 4.107], [4.362, 6.619, 7.493], [5.849, 8.589, 9.916], [0.212, 7.033, 9.748], [1.727, 6.566, 7.791], [8.306, 3.232, 2.495], [3.331, 1.603, 9.898], [9.019, 3.365, 5.969]], "Zr": [[8.932, 10.246, 3.534], [0.463, 3.42, 7.025], [1.633, 4.805, 4.354], [3.832, 1.612, 1.799], [4.958, 9.109, 3.516], [1.555, 2.66, 10.296], [6.843, 9.679, 0.584], [9.657, 4.337, 1.357], [9.651, 0.307, 9.575], [2.462, 10.414, 8.672], [7.178, 2.264, 1.133], [2.093, 0.606, 5.07]]}}, "run_times": ["melt and quench on the learned potential PET-MAD-S 1.6 (with VASP's single points, to correct its pressure), 6 runs (100 to 103 atoms): 6,050 to 7,315 s each on 4 vCPUs (AMD EPYC).", "r²SCAN+rVV10 relaxation in VASP, 6 runs (100 to 103 atoms): 313 to 442 s each on 16 vCPUs (AMD EPYC).", "r²SCAN response to a field in VASP, 4 runs (100 to 103 atoms): 1,290 to 1,827 s each on 16 vCPUs (AMD EPYC).", "r²SCAN+rVV10 force constants in VASP, 4 runs (100 to 103 atoms): 525 to 835 s each on 16 vCPUs (AMD EPYC, Intel Xeon).", "r²SCAN+rVV10 elastic constants in VASP, 6 runs (100 to 103 atoms): 805 to 1,222 s each on 16 vCPUs (AMD EPYC).", "HSE06 levels in VASP, 4 runs (100 to 103 atoms): 169 to 242 s each on 16 vCPUs (AMD EPYC).", "r²SCAN optical spectrum in VASP, 4 runs (100 to 103 atoms): 587 to 1,039 s each on 16 vCPUs (AMD EPYC)."]}